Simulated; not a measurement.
{"material": "amorphous Ga₂O₃", "defect": "Mo in place of Ga", "method": "These results are calculated by density functional theory, in the hybrid HSE06 unless a key names another functional. The film is modelled by 6 periodic cells, with no surface, which were chosen from 8 for a low energy and a wide gap. First the learned potential PET-MAD-S 1.6 quenched them from the melt at about 50 K/ps, with springs to keep hot anions from pairing. r²SCAN then aged each by keeping whichever of over 100 local disturbances lowered it, and r²SCAN+rVV10 relaxed it to zero stress. Plain r²SCAN then relaxed its atoms once more. Each site is a random Ga atom of a cell. The film only relaxes about the defect, and isn't melted or annealed with it, so an impurity that was there during growth may be bonded otherwise. Our plane-wave PAW DFT code relaxed each charge at fixed volume and spin, first in r²SCAN (500 eV) from distorted starts and from the neighbouring charges' structures, and then in HSE06 (450 eV) from the best of those, at the k-point (¼, ¼, ¼), with Γ too for the band edges. Spin–orbit coupling and zero-point motion are left out. Charged cells have Kumagai and Oba's correction, and vertical levels that of Gake et al., both in our own code, with the film's dielectric constants from perturbation theory in r²SCAN, at Γ in one to three of its cells.", "known_error": "In our tests, mostly on vacancies, H and main-group guests in oxides and nitrides, a site's thermodynamic level in HSE06 moved by 0.05 eV in VASP at the same structures (root mean square), by 0.2 in a cell four times as large, and by 0.2 with 60% more starts, which moved a mean of six sites by 0.1. Most hardly moved, and a few by 1 eV or more. Those starts moved HSE06's vertical levels by 0.4 eV, and formation energies in both HSE06 and r²SCAN by 0.2, apart from two sites in Si₃N₄. Where we compared them, HSE06's gaps of such cells lay from about 1.5 eV under measured ones (SiO₂ and AlN) to about 1 over (Nb₂O₅), so whether a level near an edge is in a real film's gap isn't settled.", "check_against_measurements": "In HSE06, eleven vertical levels in amorphous oxides were 0.9 eV from measured absorption, photoemission and detrapping energies (root mean square), which misses our bar of 0.6, though an absorption also has the attraction that these leave out. The error in a change was 1.2 eV, against 2.1 for predicting none. HSE06's thermodynamic levels in two silicate glasses failed against redox potentials in melts: under 80% of pairs were in order, and changes were worse than predicting none. A melt compensates each charge and these cells don't, and the errors follow the defect's charge, by about 1 eV for each unit.", "definitions": "A level is the Fermi level at which two relaxed charges are equal in energy, whatever barrier lies between them. A vertical level keeps the atoms of its first charge, and has no attraction between electron and hole. Each method's edges are its own highest filled and lowest empty levels of the same cell with nothing added. They can be tail states, and they and the film's own traps can lie on the miscoordinated atoms that a fast quench leaves. U is the level at which a charge gains an electron less that at which it loses one. It is given only at sites where every carrier is on or beside the defect, and the spin on the Mo changes in both steps with no bond between anions made or broken, so its mean needn't be the difference of the mean levels. A carrier counts as spread if under about half of it lies in a sphere of 15 atoms' volume. So small a cell can't hold a shallow, hydrogen-like state. A state with no unpaired electron is spin-restricted. Each method has its own state of each charge, which is the lowest that it found, except that one with a spread carrier has to be 0.7 eV lower to count, and one with a carrier trapped elsewhere 0.5 eV. Charges that weren't tried can be lower, as the film itself can trap further carriers. A bond is any contact within 0.45 Å of the covalent radii's sum that no third atom bridges at over 80°. Formation energies have the Fermi level at the method's own valence edge, and exchange atoms with bcc Mo and α-Ga. They leave out what the glass itself gained, where undoing the defect shows a gain. If the Mo held all the change, its formal valence would be the charge plus 3. An atom's spin or share is that in its Voronoi cell.", "charges_tried": ["+3", "+2", "+1", "0", "−1"], "site": "3 of 6", "place_angstrom": [4.85, 0.37, 1.41], "bonds_of_the_Ga_that_was_there_in_r2scan": "O at 1.90, O at 1.95, O at 1.96, O at 1.97, O at 1.98 Å", "the_host_cells_atoms_by_number_of_bonds_in_r2scan": {"Ga": {"4": 22, "5": 18, "6": 2}, "O": {"2": 3, "3": 56, "4": 4}}, "structure_before_relaxing_made_from_the_r2scan_host": {"lattice_angstrom": [[10.806, -0.07, -0.035], [-0.07, 10.583, -0.112], [-0.035, -0.112, 10.745]], "positions_angstrom": {"Ga1": [9.25, 9.66, 7.67], "Ga2": [9.23, 6.94, 7.1], "Ga3": [9.33, 4.71, 9.43], "Ga4": [7.07, 9.95, 10.01], "Ga5": [5.19, 6.93, 9.35], "Ga6": [2.98, 9.05, 2.95], "Ga7": [3.52, 6.32, 3.69], "Ga8": [4.7, 2.98, 5.58], "Ga9": [5.3, 7.41, 1.64], "Ga10": [4.58, 8.32, 5.96], "Ga11": [6.98, 2.64, 0.25], "Ga12": [6.96, 1.22, 7.16], "Ga13": [1.47, 4.55, 2.58], "Ga14": [0.19, 9.32, 2.29], "Ga15": [6.44, 6.15, 4.71], "Ga16": [2.56, 6.43, 0.53], "Ga17": [10.35, 1.29, 6.19], "Ga18": [8.07, 5.56, 0.99], "Ga19": [10.37, 1.89, 3.12], "Ga20": [6.03, 4.12, 8.46], "Ga21": [1.74, 10.31, -0.12], "Ga22": [2.32, 7.9, 8.3], "Ga23": [1.24, 3.4, 8.19], "Ga24": [3.61, 5.46, 6.91], "Ga25": [7.68, 8.98, 5.11], "Ga26": [8.5, 3.92, 6.48], "Ga27": [1.06, 5.81, 5.72], "Ga28": [9.66, 6.29, 3.71], "Ga29": [7.96, 0.65, 2.39], "Ga30": [4.7, 3.48, 2.39], "Ga31": [4.65, 10.1, 8.8], "Ga32": [5.39, 0.29, 4.36], "Ga33": [8.11, 8.37, 2.28], "Ga34": [7.47, 3.68, 3.42], "Ga35": [2.36, 1.11, 4.75], "Ga36": [1.15, 9.05, 5.66], "Ga37": [2.24, 0.47, 7.78], "Ga38": [9.81, 0.41, 0.25], "Ga39": [1.0, 3.13, 0.18], "Ga40": [10.54, 7.56, 10.1], "Ga41": [3.93, 2.06, 10.05], "O42": [7.3, 3.02, 7.6], "O43": [4.03, 2.16, 1.29], "O44": [7.8, 7.31, 4.15], "O45": [8.97, 5.25, 7.72], "O46": [2.43, 10.4, 5.97], "O47": [5.88, 9.41, 5.22], "O48": [7.6, 4.71, 5.08], "O49": [1.52, 7.55, 6.65], "O50": [6.42, -0.01, 8.35], "O51": [4.71, 4.01, 7.12], "O52": [0.65, 1.14, 10.65], "O53": [0.64, 2.98, 2.08], "O54": [6.47, 5.82, 8.82], "O55": [2.88, 5.59, 5.24], "O56": [3.67, 0.01, 10.57], "O57": [6.49, 3.72, 1.75], "O58": [2.41, 3.07, 9.69], "O59": [0.94, 1.73, 7.51], "O60": [1.57, 7.26, 9.98], "O61": [0.52, 1.32, 4.57], "O62": [8.13, 8.39, 6.76], "O63": [10.63, 9.95, 6.46], "O64": [3.3, 4.61, 2.74], "O65": [6.13, 0.89, 2.8], "O66": [9.85, 7.72, 2.46], "O67": [3.65, 0.28, 3.68], "O68": [5.66, 8.67, 9.78], "O69": [8.1, 9.8, 3.56], "O70": [9.49, 6.14, 10.61], "O71": [8.54, 1.73, 0.84], "O72": [4.73, 9.13, 1.98], "O73": [5.32, 6.62, 6.1], "O74": [4.41, 6.54, 0.26], "O75": [7.93, 4.1, 10.45], "O76": [6.15, 0.88, 0.12], "O77": [3.61, 6.48, 8.43], "O78": [10.01, 7.96, 8.4], "O79": [10.68, 3.52, 9.43], "O80": [7.88, 9.71, 0.99], "O81": [1.64, 4.89, 7.27], "O82": [8.57, 0.55, 6.6], "O83": [5.33, 6.34, 3.2], "O84": [2.98, 2.71, 5.21], "O85": [10.66, 9.24, 0.26], "O86": [1.43, 5.0, 0.78], "O87": [1.9, 9.82, 1.63], "O88": [10.09, 0.29, 2.22], "O89": [3.86, 1.15, 8.33], "O90": [1.13, 9.03, 3.87], "O91": [0.55, 5.44, 3.86], "O92": [7.11, 7.12, 1.27], "O93": [5.56, 3.56, 4.05], "O94": [5.72, 1.45, 5.79], "O95": [3.53, 8.1, 4.49], "O96": [8.68, 5.05, 2.66], "O97": [2.68, 7.2, 2.23], "O98": [8.57, 2.17, 3.53], "O99": [9.99, 3.09, 6.06], "O100": [3.92, 8.87, 7.59], "O101": [8.78, 10.36, 9.31], "O102": [1.69, 9.66, 8.81], "O103": [5.48, 3.07, 9.85], "O104": [10.1, 6.5, 5.55], "Mo105": [4.85, 0.37, 1.41]}}, "gap_in_hse06_ev": 3.79, "gap_in_r2scan_ev": 2.62, "levels": [{"charges": "+3/+2", "above_valence_edge_in_hse06_ev": 2.05, "below_conduction_edge_in_hse06_ev": 1.74, "above_valence_edge_in_r2scan_ev": 1.42}, {"charges": "+2/+1", "above_valence_edge_in_hse06_ev": 2.8, "below_conduction_edge_in_hse06_ev": 1.0, "above_valence_edge_in_r2scan_ev": 2.13}, {"charges": "+1/0", "above_valence_edge_in_hse06_ev": 3.47, "below_conduction_edge_in_hse06_ev": 0.32, "above_valence_edge_in_r2scan_ev": 2.74}, {"charges": "0/−1", "above_valence_edge_in_hse06_ev": null, "below_conduction_edge_in_hse06_ev": null, "notes_on_hse06": ["Here there is no value, as a carrier is spread over the cell at charge −1."]}], "vertical_levels": [{"from_charge": "+3", "to_charge": "+2", "above_valence_edge_in_hse06_ev": 3.19, "below_conduction_edge_in_hse06_ev": 0.6}, {"from_charge": "+2", "to_charge": "+3", "above_valence_edge_in_hse06_ev": 0.93, "below_conduction_edge_in_hse06_ev": 2.86}, {"from_charge": "+2", "to_charge": "+1", "above_valence_edge_in_hse06_ev": 4.1, "below_conduction_edge_in_hse06_ev": -0.31, "notes_on_hse06": ["Here it lies within the conduction band."]}, {"from_charge": "+1", "to_charge": "+2", "above_valence_edge_in_hse06_ev": 1.39, "below_conduction_edge_in_hse06_ev": 2.4}, {"from_charge": "0", "to_charge": "+1", "above_valence_edge_in_hse06_ev": 2.15, "below_conduction_edge_in_hse06_ev": 1.64}], "u_by_charge_in_hse06_ev": {"+2": 0.75, "+1": 0.67}, "states_in_hse06": [{"charge": "+3", "unpaired_electrons": 0, "lowest_of_the_charges_tried_at_fermi_levels": "below 2.05 eV", "formation_energy_in_r2scan_ev": -4.98, "correction_included_in_hse06_ev": 1.75, "bonds_of_the_added_Mo": "O at 1.77, O at 1.78, O at 1.97, O at 2.00, O at 2.08, O at 2.13, O at 2.25 Å", "unpaired_electrons_tried_in_either_method": [0], "starts": {"HSE06": 1, "r²SCAN": 7}, "largest_force_ev_per_angstrom": 0.028, "relaxed_positions_of_atoms_that_moved_over_0.15_angstrom": {"Ga8": [4.96, 2.96, 5.79], "Ga10": [4.52, 8.16, 5.94], "Ga11": [6.92, 2.8, 0.43], "Ga12": [7.14, 1.29, 7.29], "Ga14": [-0.1, 9.22, 2.34], "Ga15": [6.34, 5.89, 4.71], "Ga18": [8.19, 5.73, 0.99], "Ga23": [0.9, 3.41, 7.97], "Ga25": [7.59, 8.8, 5.16], "Ga26": [8.65, 3.99, 6.55], "Ga28": [9.49, 6.17, 3.86], "Ga30": [4.57, 3.41, 2.96], "Ga31": [4.75, 10.12, 8.63], "Ga32": [5.44, 0.23, 4.51], "Ga33": [7.94, 8.33, 2.4], "Ga35": [2.47, 1.13, 4.56], "Ga36": [1.21, 9.05, 5.49], "Ga37": [2.33, 0.37, 7.62], "Ga41": [3.88, 2.16, 9.52], "O43": [3.99, 1.98, 1.81], "O44": [7.66, 7.19, 4.18], "O46": [2.47, 10.43, 5.77], "O48": [8.01, 4.76, 5.02], "O50": [6.51, 0.27, 8.64], "O51": [4.61, 3.9, 7.31], "O56": [3.69, 0.41, 10.35], "O57": [6.3, 3.48, 2.04], "O59": [1.09, 1.67, 7.46], "O61": [0.66, 1.55, 4.55], "O63": [10.68, 9.92, 6.3], "O66": [9.68, 7.65, 2.56], "O67": [3.75, 0.08, 3.61], "O71": [8.33, 1.66, 0.83], "O72": [4.89, 9.07, 1.97], "O75": [7.88, 4.19, 10.57], "O76": [5.96, 0.58, 0.47], "O78": [10.16, 8.03, 8.39], "O82": [8.79, 0.69, 6.86], "O84": [3.65, 2.52, 4.58], "O85": [10.97, 9.19, 0.43], "O87": [2.66, 10.04, 1.34], "O89": [3.98, 1.12, 7.97], "O90": [1.17, 9.22, 3.64], "O93": [5.74, 4.0, 4.42], "O94": [5.97, 1.43, 5.83], "O95": [3.39, 8.02, 4.5], "O99": [10.22, 3.14, 6.46], "O101": [8.85, 10.16, 9.43], "Mo105": [4.53, 0.33, 1.51]}}, {"charge": "+2", "unpaired_electrons": 1, "carriers": "on or beside the defect", "lowest_of_the_charges_tried_at_fermi_levels": "above 2.05 eV and below 2.80 eV", "formation_energy_in_r2scan_ev": -3.56, "correction_included_in_hse06_ev": 0.86, "bonds_of_the_added_Mo": "O at 1.85, O at 1.85, O at 2.05, O at 2.10, O at 2.11, O at 2.12, O at 2.22 Å", "atoms_with_most_spin": [{"atom": "Mo105", "spin": 0.8}], "unpaired_electrons_tried_in_either_method": [1], "starts": {"HSE06": 1, "r²SCAN": 10}, "largest_force_ev_per_angstrom": 0.014, "relaxed_positions_of_atoms_that_moved_over_0.15_angstrom": {"Ga8": [4.93, 2.97, 5.74], "Ga10": [4.52, 8.18, 5.93], "Ga11": [6.89, 2.7, 0.42], "Ga12": [7.13, 1.29, 7.28], "Ga14": [-0.05, 9.21, 2.34], "Ga15": [6.32, 5.88, 4.69], "Ga23": [0.93, 3.4, 7.99], "Ga25": [7.6, 8.78, 5.15], "Ga26": [8.65, 3.98, 6.54], "Ga28": [9.49, 6.16, 3.85], "Ga30": [4.54, 3.39, 2.87], "Ga31": [4.73, 10.14, 8.66], "Ga32": [5.47, 0.23, 4.49], "Ga33": [7.95, 8.32, 2.38], "Ga35": [2.47, 1.13, 4.55], "Ga36": [1.23, 9.05, 5.49], "Ga37": [2.34, 0.39, 7.63], "Ga41": [3.87, 2.14, 9.59], "O43": [3.9, 2.13, 1.62], "O44": [7.66, 7.18, 4.18], "O46": [2.47, 10.44, 5.78], "O48": [7.99, 4.74, 5.02], "O50": [6.5, 0.25, 8.61], "O51": [4.63, 3.92, 7.27], "O56": [3.73, 0.36, 10.32], "O57": [6.32, 3.49, 2.0], "O58": [2.34, 3.09, 9.54], "O59": [1.07, 1.66, 7.47], "O61": [0.66, 1.54, 4.55], "O63": [10.67, 9.92, 6.3], "O66": [9.7, 7.65, 2.57], "O67": [3.79, 0.13, 3.61], "O72": [4.85, 9.0, 2.01], "O76": [6.03, 0.73, 0.46], "O78": [10.14, 8.02, 8.41], "O82": [8.78, 0.69, 6.86], "O84": [3.6, 2.56, 4.57], "O85": [10.97, 9.18, 0.43], "O87": [2.63, 10.12, 1.4], "O89": [3.97, 1.16, 7.98], "O90": [1.2, 9.23, 3.64], "O93": [5.73, 3.98, 4.37], "O94": [5.96, 1.45, 5.82], "O99": [10.22, 3.14, 6.45], "O101": [8.84, 10.18, 9.43], "Mo105": [4.56, 0.4, 1.54]}}, {"charge": "+1", "unpaired_electrons": 2, "carriers": "on or beside the defect", "lowest_of_the_charges_tried_at_fermi_levels": "above 2.80 eV and below 3.47 eV", "formation_energy_in_r2scan_ev": -1.43, "correction_included_in_hse06_ev": 0.27, "bonds_of_the_added_Mo": "O at 2.01, O at 2.05, O at 2.06, O at 2.10, O at 2.11, O at 2.11, O at 2.22 Å", "atoms_with_most_spin": [{"atom": "Mo105", "spin": 1.64}], "other_minima": [{"uncorrected_energy_over_this_in_hse06_ev": 0.23, "unpaired_electrons": 2}], "unpaired_electrons_tried_in_either_method": [0, 2], "starts": {"HSE06": 2, "r²SCAN": 11}, "largest_force_ev_per_angstrom": 0.009, "relaxed_positions_of_atoms_that_moved_over_0.15_angstrom": {"Ga14": [0.0, 9.28, 2.35], "Ga33": [7.99, 8.33, 2.37], "O43": [3.97, 2.32, 1.23], "O50": [6.47, 0.16, 8.52], "O56": [3.72, 0.19, 10.4], "O72": [4.84, 8.98, 2.1], "O76": [6.07, 0.84, 0.35], "O82": [8.67, 0.64, 6.79], "O85": [10.95, 9.18, 0.42], "O87": [2.52, 10.13, 1.51], "O89": [3.89, 1.19, 8.17], "O90": [1.19, 9.15, 3.71], "O101": [8.82, 10.2, 9.43], "Mo105": [4.53, 0.37, 1.56]}}, {"charge": "0", "unpaired_electrons": 3, "carriers": "on or beside the defect", "lowest_of_the_charges_tried_at_fermi_levels": "above 3.47 eV", "formation_energy_in_r2scan_ev": 1.32, "bonds_of_the_added_Mo": "O at 2.03, O at 2.07, O at 2.08, O at 2.11, O at 2.13, O at 2.32 Å", "atoms_with_most_spin": [{"atom": "Mo105", "spin": 2.42}], "unpaired_electrons_tried_in_either_method": [1, 3], "starts": {"HSE06": 1, "r²SCAN": 10}, "largest_force_ev_per_angstrom": 0.021, "relaxed_positions_of_atoms_that_moved_over_0.15_angstrom": {"Ga24": [3.5, 5.37, 6.99], "O43": [4.04, 2.37, 1.21], "O65": [6.2, 0.92, 2.94], "O72": [4.79, 9.0, 2.09], "Mo105": [4.72, 0.44, 1.56]}}, {"charge": "−1", "unpaired_electrons": 4, "carriers": "some spread over the cell", "bonds_of_the_added_Mo": "O at 2.03, O at 2.07, O at 2.08, O at 2.11, O at 2.13, O at 2.31 Å", "atoms_with_most_spin": [{"atom": "Mo105", "spin": 2.43}], "other_minima": [{"uncorrected_energy_over_this_in_hse06_ev": 0.0, "unpaired_electrons": 2}], "unpaired_electrons_tried_in_either_method": [0, 2, 4], "starts": {"HSE06": 4, "r²SCAN": 12}, "largest_force_ev_per_angstrom": 0.008, "relaxed_positions_of_atoms_that_moved_over_0.15_angstrom": {"O43": [4.04, 2.36, 1.2], "O65": [6.2, 0.92, 2.93], "O72": [4.78, 9.0, 2.08], "Mo105": [4.73, 0.44, 1.56]}}]}